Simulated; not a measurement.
{"formula": "LaMgIrO6", "space_group": "P312", "property": "magnetic ground state among collinear orders", "method": {"name": "r²SCAN", "program": "The DFT code, and the DFT code for spin–orbit coupling, in r²SCAN's locally collinear form", "known_error": "On oxides and halides that come out as metals without a U in our tests, it told rightly whether a magnet has a net moment or is an antiferromagnet in 25 of 44, and gave moments to 32 of 38 that have no magnetic order. Its competing phases and elements may have used one too. Put on one zero, their energies agreed within 0.13 meV per atom in nine of ten, but about one magnetic run in fifty ended in another state."}, "notes": ["The moments are spins alone, and a site's is that within a sphere whose radius is about 0.4 of its atom's shortest bond. That holds only a third to three quarters of a 4d or 5d ion's spin.", "The values with spin–orbit coupling rest on a further run, with no atom moved and the spins started along c. All the others leave it out.", "The polarisation is averaged over about 0.1 eV.", "Without a U, r²SCAN can turn an insulating oxide or halide with moments into a metal.", "The magnetic orders were compared without spin–orbit coupling, which is strong on Ir, and can change which is lowest.", "r²SCAN can give a metal moments that are too large, or that the real one lacks, and can choose the wrong order."], "caution": "Some of these results are doubtful; see the notes after them.", "structure": {"cell": {"a": 5.208, "c": 5.134}, "sites": [["La", "1a", 0, 0, 0], ["Mg", "1d", "1/3", "2/3", 0.5], ["Ir", "1f", "2/3", "1/3", 0.5], ["O", "6l", 0.3792, 0.0237, 0.7096]], "relaxed_in": "r²SCAN", "starting_structure": "a calculated one from the Alexandria database"}, "values": {"magnetic_order": "ferromagnetic", "kind_of_order_is_decided_in_this_method": true, "net_moment_μB_per_formula_unit": 2.0, "magnetisation_T": 0.19, "site_moments_μB": {"Ir": 0.79, "O": 0.11}, "spin_polarisation_at_fermi_level_percent": 100, "whole_band_gap_of_the_insulating_spin_eV": 0.83, "with_spin_orbit": {"sizes_of_spin_moments_μB": {"Ir": 0.71}, "net_spin_moment_μB_per_formula_unit": 1.83}, "without_it_on_the_same_k_points": {"sizes_of_spin_moments_μB": {"Ir": 0.79}, "net_spin_moment_μB_per_formula_unit": 2.0}, "list_of_orders": [{"order": "parallel spins", "energy_meV_per_magnetic_atom": 0}, {"order": "spins opposed in none of the Ir–Ir pairs at 5.13 Å and 1/3 at 5.21 Å", "energy_meV_per_magnetic_atom": 8.5}, {"order": "spins opposed in none of the Ir–Ir pairs at 5.13 Å and 2/3 at 5.21 Å", "energy_meV_per_magnetic_atom": 21}, {"order": "spins opposed in all of the Ir–Ir pairs at 5.13 Å and none at 5.21 Å", "energy_meV_per_magnetic_atom": 29}]}, "ground_state": {"method": "r²SCAN", "program": "The DFT code, and the DFT code for spin–orbit coupling, in r²SCAN's locally collinear form", "energy_above_hull_meV_per_atom": 76}, "notes_on_the_results": {"notes": ["By their coarse meshes of k-points, the list's energies can be several meV off.", "This is the lowest state found from nine collinear starts. The list's distances and energies, per Ir, are from rougher runs with fewer k-points, on the structure relaxed from parallel spins. With the two compared states relaxed and with the full k-points, the best other state of short period lies 16.2 meV per Ir higher. An order that turns over less often, as with two layers up and two down, lies closer to parallel spins, at +6.7 meV per Ir with the full k-points, but isn't counted as the best other state. The list leaves out further states, from +36 up.", "The Ir ions lie on a symmetry axis and, by a rough count from the net moment, may have their d level partly filled. Uniform strains that split it led to no clearly lower state, but no run started from a Jahn–Teller distortion that alternates from ion to ion. So r²SCAN could have missed a gap that needs such a distortion, or an order of the orbitals or charges.", "It is a half-metal, with its gap in the minority spin.", "With spin–orbit coupling, Ir's spin density can point many ways within each atom, and r²SCAN has no unique form for that. The run with it takes the locally collinear form, which follows the spin's direction at each point. The gap and Ir's spin can depend strongly on that choice, and on the code. The projected form, which is the DFT code's default and takes only the spin along one axis, tends to give narrower gaps, and the multicollinear form wider ones. None is known to be the most accurate.", "The integral of the spin density's size, whatever its direction, is 1.91 μB per formula unit with the coupling and 2.07 without it."]}}